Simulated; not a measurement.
{"formula": "InSbTe2", "space_group": "R3m", "property": "Seebeck coefficient against doping and temperature", "of": {"carriers": "holes"}, "method": {"name": "Boltzmann equation at a constant relaxation time, on HSE06's bands with spin–orbit coupling, as our own script fitted them to its levels and r²SCAN's", "program": "The DFT code and BoltzTraP2 26.3.1", "known_error": "In our tests on five undoped semimetals at 300 K, it had the wrong sign in two, and missed the measured coefficients by 8 to 79 μV/K, while it gave another, Fe₂VAl, a false gap of about 1 eV. In later tests with the DFT code on ScAs and WSi₂, whose bands overlap by over 1 eV, it had the right signs, and missed their small coefficients by up to 7 μV/K. Our only test on a doped crystal whose bands overlap by over 0.1 eV in r²SCAN was Cu₃SbSe₄, which is really a semiconductor, and there it missed measured coefficients by up to 370 μV/K. Our checks add no k-points between the lines that a note describes, so a value can occasionally be off by several times what they show, above all where many bands cross near an edge, as in a supercell."}, "notes": ["Each mass is that of one parabolic band with as many holes and the same conductivity or Seebeck coefficient. Those are of the holes alone, and count the undoped crystal's own among them.", "The values without an axis are for grains of all orientations side by side.", "While one sign of carrier conducts, the coefficient depends on how the relaxation time changes with energy, and not on its length. The second set of values has scattering in proportion to the density of states, which in doped crystals missed measurements by more, nearly always falling short, and sometimes had the wrong sign. Among undoped semimetals it had the measured sign in CoSi, NbP, NbAs, TaAs and ScAs, but on r²SCAN's bands not in Fe₂VAl.", "Doping only moves the Fermi level in the static crystal's bands, which is crude at 10²¹ per cm³. Phonon drag and polarons are left out, and whether the crystal can be so doped or so heated isn't calculated."], "caution": "Some of these results are doubtful; see the notes after them.", "values": {"net_doping_per_cm3": [1e+18, 1e+19, 1e+20, 1e+21], "seebeck_coefficient_microvolt_per_K": {"300 K": [-7, 9, 80, 24], "600 K": [10, 24, 105, 51], "900 K": [4, 13, 88, 78]}, "seebeck_coefficient_with_scattering_by_density_of_states_microvolt_per_K": {"300 K": [-12, -4, 31, -2], "600 K": [-4, 0, 33, 2], "900 K": [1, 3, 23, 9]}, "seebeck_coefficient_by_axis_microvolt_per_K": {"a": {"300 K": [13, 27, 80, 22], "600 K": [40, 52, 111, 46], "900 K": [35, 43, 103, 71]}, "c": {"300 K": [-44, -26, 80, 28], "600 K": [-40, -25, 92, 61], "900 K": [-46, -36, 57, 93]}}, "conductivity_over_relaxation_time_1e18_per_ohm_m_s": {"300 K": [7.7, 7.7, 17, 110], "600 K": [12, 13, 19, 110], "900 K": [20, 20, 24, 100]}, "conductivity_over_relaxation_time_by_axis_1e18_per_ohm_m_s": {"a": {"300 K": [7.6, 7.7, 18, 110], "600 K": [12, 12, 20, 110], "900 K": [18, 19, 24, 100]}, "c": {"300 K": [8.1, 7.6, 14, 110], "600 K": [14, 14, 17, 110], "900 K": [23, 23, 24, 100]}}, "undoped_seebeck_coefficient_microvolt_per_K": {"300 K": -9, "600 K": 9, "900 K": 3}, "undoped_seebeck_coefficient_with_scattering_by_density_of_states_microvolt_per_K": {"300 K": -12, "600 K": -4, "900 K": 1}, "undoped_seebeck_coefficient_by_axis_microvolt_per_K": {"a": {"300 K": 11, "600 K": 38, "900 K": 34}, "c": {"300 K": -46, "600 K": -41, "900 K": -47}}, "undoped_conductivity_over_relaxation_time_1e18_per_ohm_m_s": {"300 K": 7.8, "600 K": 12, "900 K": 20}, "undoped_conductivity_over_relaxation_time_by_axis_1e18_per_ohm_m_s": {"a": {"300 K": 7.5, "600 K": 12, "900 K": 18}, "c": {"300 K": 8.2, "600 K": 14, "900 K": 23}}, "undoped_carriers_of_each_sign_per_cm3": {"300 K": 2.4e+19, "600 K": 4.1e+19, "900 K": 7.1e+19}, "fermi_level_below_the_valence_band_top_eV": {"300 K": [0.14, 0.15, 0.24, 0.55], "600 K": [0.14, 0.15, 0.23, 0.53], "900 K": [0.14, 0.14, 0.21, 0.51]}, "conductivity_mass_in_electron_masses": {"300 K": [0.16, 0.16, 0.17, 0.26], "600 K": [0.17, 0.17, 0.18, 0.27], "900 K": [0.19, 0.19, 0.2, 0.28]}, "seebeck_mass_in_electron_masses": {"300 K": [0.3, 0.34, 0.64, 0.8], "600 K": [0.5, 0.51, 0.65, 0.87], "900 K": [0.63, 0.64, 0.7, 0.91]}, "highest_power_factor_over_relaxation_time_1e10_W_per_m_K2_s": {"300 K": 12, "600 K": 35, "900 K": 63}, "doping_at_that_power_factor_per_cm3": {"300 K": 2e+20, "600 K": 3e+20, "900 K": 6e+20}, "seebeck_coefficient_at_that_power_factor_microvolt_per_K": {"300 K": 66, "600 K": 89, "900 K": 93}, "with_a_coefficient_of_at_least_100_microvolt_per_K": {"highest_power_factor_over_relaxation_time_1e10_W_per_m_K2_s": {"600 K": 34, "900 K": 62}, "doping_at_that_power_factor_per_cm3": {"600 K": 2e+20, "900 K": 5e+20}, "seebeck_coefficient_at_that_power_factor_microvolt_per_K": {"600 K": 101, "900 K": 101}}, "overlap_of_these_bands_eV": 0.2}, "structure": {"cell": {"a": 4.329, "c": 24.197}, "sites": [["In", "3a", 0, 0, 0], ["Sb", "3a", 0, 0, 0.1735], ["Te", "3a", 0, 0, 0.5848], ["Te", "3a", 0, 0, 0.7681]], "relaxed_in": "r²SCAN+rVV10", "starting_structure": "a calculated one from the Alexandria database"}, "ground_state": {"method": "r²SCAN+rVV10", "program": "dft", "energy_above_hull_meV_per_atom": 135, "magnetic_order": "none"}, "notes_on_the_results": {"notes": ["The bands are r²SCAN's, corrected by a fit to HSE06's own levels at 54 k-points. Near the edges the fit misses a point that is left out of it by about 6 meV, on average.", "The bands have an overlap of 0.20 eV, against an overlap of 0.23 eV in r²SCAN with spin–orbit coupling. A narrow gap or an overlap can change much with the method, and these results with it.", "Within 0.3 eV of their top, the valence bands have maxima at a point near k = (0.01, 0.02, 0.02) (one valley, in one spin–orbit branch), at a point near k = (0, 0.16, 1.06) (6 valleys, in one spin–orbit branch, 0.15 eV lower) and at a point near k = (0, 0.15, 1.07) (6 valleys, in one spin–orbit branch, 0.19 eV lower). Here k is in the reciprocal axes of the conventional cell. Valleys with a barrier of under 15 meV between them count as one. Where the coupling parts the spins, a valley that is named for a point may lie beside it. Where two bands cross, the interpolation can make the crossing look like a valley.", "The sums count the calculated bands' states within 1.2 eV of the band edges, with BoltzTraP2's limit on the Fermi function's argument (fd._FD_XMAX) set to 60. For the second set, our script finds the mean squared velocity at each energy in bins of 0.005 meV, on up to eight randomly shifted k-meshes.", "BoltzTraP2 interpolated the bands from 4,209 k-points that symmetry leaves distinct, and misses further points near the edges by about 1 meV. The crystal's lattice planes lie up to 8.1 Å apart, so each k-point near a band edge was put on a line of 16 across the zone, at right angles to those planes. As a check, the sums were repeated with lines of half as many, and with a Fourier series that is smoother from one line to the next, and on a coarser mesh of the interpolated bands, each time with other random shifts. That changes the given tables of Seebeck coefficients and conductivities by 2% or less, with a coefficient's size taken as at least 86 μV/K and at most 500.", "If the real crystal has a gap, even HSE06 may leave it too narrow or closed, since the structure was relaxed without one, which can move the bonds that set it.", "The undoped crystal's own electrons and holes change the coefficient by 10 μV/K or more up to 10¹⁹ per cm³ at 300 K, up to 10²⁰ at 600 K and up to 10²⁰ at 900 K, and the second set's often at heavier doping and lower temperature too. Those values, of which some even have their sign reversed, hang on the overlap, and on giving electrons and holes the same relaxation time.", "The undoped values hang on the overlap, and the coefficient above all on the assumption that electrons and holes have the same relaxation time. At 600 K the two sets disagree even in its sign, so the bands alone don't settle it.", "The highest power factor is sought among the dopings of 10¹⁷ to 10²¹ per cm³ that give the coefficient the carriers' own sign, and leave the Fermi level within 0.5 eV of the overlap. At 300, 600 and 900 K its coefficient is under 100 μV/K in size, so the carriers' own conduction of heat would leave a poor thermoelectric.", "The remaining notes are on the crystal's structure and ground state.", "Another structure of this formula, one built by analogy with a form of TlSbTe₂, in space group R-3m, lies 47 meV per atom below the crystal."]}, "run_times": {"this_property": ["r²SCAN single point, 2 runs (4 atoms): 8 s (81 k-points) and 52 s (2,025 k-points) on 4 vCPUs (Intel Xeon).", "r²SCAN single point with band energies, 3 runs (4 atoms, 392 k-points): from 11 s (bands at 15 k-points) to 19 s (bands at 180 k-points) on 4 vCPUs (Intel Xeon), summing to 44 s.", "r²SCAN single point with band energies (4 atoms, 392 k-points, bands at 611 k-points): 15 s on 16 vCPUs (Intel Xeon).", "r²SCAN+SOC single point with band energies, 8 runs (4 atoms, 400 k-points): from 13 s (bands at 42 k-points) to 49 s (bands at 134 k-points) on 16 vCPUs, summing to 3.5 min.", "r²SCAN+SOC single point with band energies, 2 runs (4 atoms, 400 k-points, bands at 8 k-points): 16 to 33 s each on 4 vCPUs (Intel Xeon).", "Gaussian-process model of a hybrid's correction to the bands, 3 runs: 2 to 3 s each on 4 vCPUs (AMD EPYC), summing to 8 s.", "HSE06+SOC single point with band energies, 2 runs (4 atoms, 49 k-points, light settings): 1.7 min (bands at 26 k-points) and 2.5 min (bands at 20 k-points) on 16 vCPUs (Intel Xeon).", "r²SCAN+SOC single point with band energies, 16 runs (4 atoms, 400 k-points): from 35 s (bands at 216 k-points) to 4.6 min (bands at 217 k-points) on 16 vCPUs (Intel Xeon), summing to 28 min.", "BoltzTraP2, band interpolation and Boltzmann transport, 3 runs (4 atoms, 10 bands): from 3.8 min (2,889 irreducible k-points) to 8.6 min (4,209 irreducible k-points) on 16 vCPUs (AMD EPYC), summing to 17 min.", "BoltzTraP2, band interpolation and Boltzmann transport (4 atoms, 10 bands, 4,209 irreducible k-points): 3.0 min on 4 vCPUs (Intel Xeon).", "BoltzTraP2, band interpolation and search for valleys (4 atoms, 10 bands, 755 irreducible k-points): 40 s on 4 vCPUs (Intel Xeon).", "Together these used 15 vCPU-hours."]}}